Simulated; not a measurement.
{"formula": "Sc4MnZn3", "space_group": "P4/mmm", "property": "orbital make-up of the electronic states", "method": {"name": "r²SCAN, with Löwdin's projections of the states", "program": "our DFT code", "known_error": "In our tests on 61 crystals, our DFT code and VASP agreed within 0.05 eV on a centre and 1 point on a share nine times in ten, but another choice of orbitals often changes a share by 10 to 60% of itself, and typically moves a centre by 0.1 eV, or by 0.3 for an early metal's d and 0.7 for a metal's p."}, "notes": ["Our DFT code projects the states on free atoms' orbitals, made orthogonal by Löwdin's method, and our own script averages over energy, so counts and shares are approximate.", "A shell's centre is the mean energy of the middle 80% of its filled states, over all its element's atoms, and its marks are the means around their 10% and 90% points. Its count includes its share of the bonds, so a formally empty shell has one too.", "In our tests against measurement (in arXiv:1505.05245 and arXiv:2007.11150), r²SCAN put the d states of Zn and Cd 1.6 to 3.2 eV too high.", "Energies are from the Fermi level, and states are counted down to −12 eV, or −17 for Sc 3d and Zn 3d. A shell may have gaps between its marks, so its centre is a mean and needn't be a level. Weight in a distant band can pull a mark far out, and the centre too.", "Densities of states are of both spins, and are converged to about 5%, except beside narrow peaks and in dips. Those at the Fermi level are averaged over about 0.1 eV, so beside a steep edge they take in its tail.", "The rest of the states lies in shells that aren't named, such as most elements' outer s, or in no orbital, as between the atoms. Most metals' empty p shells aren't projected on, so their neighbours' counts and shares take in part of that weight.", "The d shell of Sc is wide enough to take in part of the neighbours' states, so its weight in the filled states and at the Fermi level can be too high.", "The remaining notes are on the crystal's structure and ground state.", "r²SCAN can give a metal moments that are too large, or that the real one lacks, and can choose the wrong order."], "caution": "The crystal's structure or ground state is in some doubt; see the notes after the results.", "structure": {"cell": {"a": 3.341, "c": 13.42}, "sites": [["Sc", "2g", 0, 0, 0.1268], ["Sc", "2g", 0, 0, 0.3759], ["Mn", "1c", 0.5, 0.5, 0], ["Zn", "1d", 0.5, 0.5, 0.5], ["Zn", "2h", 0.5, 0.5, 0.2511]], "relaxed_in": "r²SCAN", "starting_structure": "a calculated one from the Alexandria database"}, "values": {"filled_shells": {"Sc 3d": {"electrons_per_atom": 2.1, "centre_eV": -1.49, "lower_mark_eV": -4.2, "upper_mark_eV": -0.2}, "Mn 3d": {"electrons_per_atom": 5.6, "centre_eV": -2.97, "lower_mark_eV": -3.6, "upper_mark_eV": -1.1}, "Zn 3d": {"electrons_per_atom": 9.9, "centre_eV": -7.2, "lower_mark_eV": -7.3, "upper_mark_eV": -7.0}}, "states_at_the_fermi_level_per_eV_per_atom": 0.92, "mean_states_per_eV_per_atom_in_ranges_from_the_fermi_level": {"−1.5 to 0 eV": 0.74, "−0.3 to 0 eV": 0.84, "0 to 0.3 eV": 0.96, "0 to 1.5 eV": 0.83}, "shares_at_the_fermi_level_percent": {"Sc 3d": 65, "Mn 3d": 14, "Zn 3d": 1, "the rest": 20}, "states_at_the_fermi_level_per_eV_per_atom_of_its_element": {"Sc 3d": 1.18, "Mn 3d": 1.05, "Zn 3d": 0.02}}, "ground_state": {"method": "r²SCAN", "program": "our DFT code", "energy_above_hull_meV_per_atom": 22, "magnetic_order": "ferromagnetic", "kind_of_order_is_decided_in_this_method": false}, "notes_on_the_results": {"notes": ["Within 1.5 eV of the Fermi level the density of states, per eV and atom and averaged over about 0.1 eV, is highest (0.98) at +1.40 eV. Within 1.5 eV of the Fermi level it is lowest (0.55) at −0.90 eV.", "The remaining notes are on the crystal's structure and ground state.", "The magnetic order is undecided, since the lowest states are too close to rank with confidence."]}, "run_times": {"this_property": ["Our DFT code, r²SCAN single point with density of states (8 atoms, 363 k-points, 2,000-point k-mesh for the density of states, spin-polarised): 28 s on 16 vCPUs (AMD EPYC)."]}}